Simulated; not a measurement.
{"film": "amorphous InGaZnO₄ of low density (5.53 g/cm³)", "defect": "an oxygen vacancy", "method": "Plane-wave PAW DFT in VASP 6.6.1, with the potentials In_d, Ga_d_GW, Zn, O and H, at 450 eV, in a periodic amorphous cell of about 72 metal atoms, made self-consistent at the one k-point (¼, ¼, ¼). Each run begins with a rough one in PBEsol, which in a charged cell gives a BRMIX warning, as it starts from neutral atoms. Every run is a single point at a structure that r²SCAN relaxed in our DFT code, in a cell that a learned potential had quenched. A defect's structure is a minimum from a search about one site. It needn't be the lowest there, nor its charge the stable one. The cell has one defect for about 100 O, and a uniform background cancels any charge. Its O are matched to the perfect film's by the least movement, which also names any vacant site, and a distance from the defect is from the nearest of that site and its H. r²SCAN and LAK are meta-GGAs, and HSE06 is a screened hybrid. A quadrupole coupling, as NMR sees it, is C_Q = eQV_zz/h, where V_zz is the largest principal value in size of the electric field gradient at the nucleus, with the atoms at rest and no spin. η is that tensor's asymmetry, from 0 to 1, and near 1 the sign of C_Q means little. Q is 2.85783 for ²H, −25.58 for ¹⁷O, 772 for ¹¹⁵In, 107 for ⁷¹Ga and 122 for ⁶⁷Zn, in mb (Pyykkö, Mol. Phys. 116, 1328, 2018), the last good to 8%. The cores are frozen, so their polarisation is left out. The atoms described are any H, any hydroxyl's O, the nearest metal to any H on metal and, where electrons are trapped, the nearby metal or pair of metals whose spheres gain most s electrons in r²SCAN. Beside an H, those must also match the metals that hold the electrons in our DFT code. If that leaves no O or no metal, the most changed one is added, which is that within 4 Å whose 1s level the defect moves most, up or down. In, Ga and Zn count as bonded to O within 2.65, 2.35 and 2.5 Å, and to H within 2.45, 2.2 and 2.25, and H to O within 1.3.", "film's_making": "The film is modelled by 8 cubic, periodic and stoichiometric cells of 168 atoms, with no surface and no hydrogen of their own. A learned potential cooled each from a melt, at 10 K/ps from 1,900 to 700 K, in a swollen box that it then released, which left it less dense, with wider voids. r²SCAN relaxed the cells to zero pressure, though a cube keeps a shear stress of about 1 GPa, and aged them: it put a vacancy (neutral, and +2) or a proton at each O, or a hydride beside each metal atom, relaxed, undid that and relaxed again, and kept any form that was over 0.04 eV lower with no O–O or metal–metal bond. A wider search can still find lower ones. A sputtered or ALD film isn't made so, and its structure may differ.", "known_errors": "Against PySCF's r²SCAN with all electrons in 11 small molecules, the gradients at In, Ga and Zn were on average 10 to 12% too small with the usual potentials, and 2 to 4% with semicore ones, which free the next s and p shells. With either they were about 4% too small at O, and 3% too large at H. In four cells of amorphous InGaZnO₄, semicore potentials raised In's by 10%, Ga's by 9% and Zn's by 4%. No value here is corrected for that. In five defects' cells with the usual potentials, a cutoff of 600 eV or four k-points moved an element's in r²SCAN by under 1% on average. No larger cell was tried, and no second code has repeated a film.", "lab_check": "Against seven measured couplings of Zn, Ga and O in crystalline oxides and hydroxides, r²SCAN's median miss was 20%, which misses our bar of 15%, LAK's 20% and HSE06's 18%. r²SCAN's were 20 to 26% too small at three Ga, 43% at the one Zn, and up to 17% too large at three O. With semicore potentials, which we tried afterwards, its median miss was 18%. We found none at In or H, or in a film.", "series": "Quadrupole couplings: oxygen vacancies in amorphous InGaZnO₄ of low density (5.53 g/cm³)", "cell": {"name": "cell 7, site 152", "atoms_with_no_defect": "In24 Ga24 Zn24 O96", "side_Å": 13.14, "film's_density_g/cm³": 5.53}, "charge": "+2", "metals_about_the_vacant_site_in_the_perfect_film": "Ga3Zn", "atoms_within_4_Å_of_the_defect_or_described_below,_by_their_numbers_in_this_cell,_xyz_in_Å": "the vacant site: 0.00 0.00 0.00; Ga 46: -1.13 -0.85 -1.52; O 158: -1.50 -1.62 0.12; O 80: 2.25 0.42 0.26; Zn 55: 0.87 1.81 1.16; Ga 28: -1.52 -0.59 1.70; O 91: -0.90 1.11 1.89; O 164: 0.61 -1.40 -1.87; Ga 40: 1.90 -0.15 -1.49; O 77: -1.40 0.92 -1.78; O 98: 0.27 2.95 -0.28; Ga 47: -0.17 2.34 -1.95; O 86: 1.49 1.45 -2.35; O 165: -0.49 -1.40 2.97; Zn 50: 2.82 -0.42 2.04; O 104: 1.88 1.18 2.80; Ga 26: -1.51 -3.54 0.40; O 140: -1.96 -1.87 -2.82; O 93: -3.26 -0.78 2.06; In 11: 0.38 0.23 3.91; Zn 53: 0.62 -2.86 2.68", "nuclei": [{"nucleus": "¹⁷O of atom 164", "is": "the most changed O within 4 Å", "neighbours_(and_how_many_O_each_metal_has)": "Ga at 1.82 Å (4 O), Ga at 1.86 Å (4 O), Zn at 2.02 Å (4 O)", "from_the_defect_Å": 2.41, "in_the_perfect_film": "Ga at 1.87 Å (5 O), Ga at 1.90 Å (5 O), Zn at 1.93 Å (4 O)", "moved_from_there_Å": 0.19, "in_the_perfect_film_in_r²SCAN": {"C_Q_MHz": 4.84, "η": 0.89}, "C_Q_MHz": {"r²SCAN": 5.57, "LAK": 5.15, "HSE06": 5.76}, "η": {"r²SCAN": 0.58, "LAK": 0.58, "HSE06": 0.58}}, {"nucleus": "⁷¹Ga of atom 46", "is": "the most changed metal within 4 Å", "neighbours": "O at 1.81, 1.85, 1.85 and 1.86 Å; nearest metal Zn at 2.69 Å", "from_the_defect_Å": 2.07, "in_the_perfect_film": "O at 1.89, 1.90, 1.92, 1.95 and 1.95 Å; nearest metal Zn at 2.72 Å", "moved_from_there_Å": 0.14, "in_the_perfect_film_in_r²SCAN": {"C_Q_MHz": 7.7, "η": 0.62}, "C_Q_MHz": {"r²SCAN": -9.7, "LAK": -9.8, "HSE06": -10.1}, "η": {"r²SCAN": 0.69, "LAK": 0.71, "HSE06": 0.67}}], "other_atoms_within_4_Å": {"columns": "the atom (and its neighbours), its distance from the defect in Å, C_Q in MHz in the perfect film in r²SCAN, the same here in r²SCAN, LAK and HSE06, and η here in r²SCAN", "rows": ["O 158 (Ga3, was Ga4) 2.21 -2.24 5.09 4.78 5.24 0.17", "O 80 (InGaZn2) 2.30 -1.65 -2.09 -1.92 2.27 0.97", "Zn 55 (5 O) 2.32 14.9 27.0 27.5 27.3 0.93", "Ga 28 (4 O, was 5 O) 2.35 -12.0 -16.9 -16.7 -17.4 0.88", "O 91 (In2GaZn) 2.37 -2.75 3.66 3.38 3.80 0.74", "Ga 40 (4 O, was 5 O) 2.42 -18.8 13.0 12.9 13.5 0.85", "O 77 (Ga3) 2.45 5.12 5.68 5.23 5.93 0.56", "O 98 (InGaZn) 2.98 5.69 5.79 5.34 6.00 0.13", "Ga 47 (4 O) 3.05 11.9 15.1 15.4 15.6 0.53", "O 86 (Ga3) 3.14 5.46 5.58 5.22 5.76 0.12", "O 165 (InGaZn) 3.31 3.87 4.00 3.61 4.24 0.11", "Zn 50 (4 O) 3.50 22.7 20.2 20.6 20.6 0.58", "O 104 (InZn3) 3.57 -1.98 -2.10 -1.99 -2.21 0.18", "Ga 26 (4 O) 3.87 19.0 21.3 21.4 22.3 0.16", "O 140 (InGaZn2) 3.91 1.95 -1.97 -1.86 -2.11 0.76", "O 93 (Ga2Zn) 3.93 5.30 5.35 4.99 5.52 0.33", "In 11 (5 O) 3.93 139 79 76 84 0.62", "Zn 53 (4 O) 3.96 -30.4 -26.8 -26.8 -27.9 0.88"]}, "run_times": ["r²SCAN ground state, with core levels and field gradients, in VASP, 2 runs (167 to 168 atoms): 681 to 914 s each on 16 vCPUs (Intel Xeon).", "LAK ground state, with core levels and field gradients, in VASP (167 atoms): 911 s on 16 vCPUs (AMD EPYC).", "HSE06 ground state, with core levels and field gradients, in VASP (167 atoms): 3,406 s on 16 vCPUs (AMD EPYC)."]}